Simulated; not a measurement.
{"material": "amorphous Si₂₉Se₄₀Te₃₁", "family": "selector and phase-change alloys", "design": {"base": "Te", "second": "Se", "second_percent": 40, "third": "Si", "third_percent": 29, "fourth": null, "fourth_percent": 0}, "nominal_atomic_percent": {"Se": 40.0, "Si": 29.0, "Te": 31.0}, "method": "One cell of this glass, which learned potentials quenched from the melt and DFT then relaxed. One cell's values scatter about the glass's. The melts were cooled under a load, which was chosen to bring six trial glasses near their measured densities. So fast a quench leaves more disorder than a real glass has, and the composition may really crystallise or unmix. VASP then calculated the cells in r²SCAN+rVV10 at one k-point, without spin. A cell counts as relaxed if no force is over 0.15 eV/Å. A learned potential proposes how the ions follow a strain or a field, and directions in which it slides are pinned. That can leave one cell's modulus a fifth too high. The moduli are Voigt's averages, an upper bound. Neighbours are counted within 0.4 Å of the sum of their covalent radii but not across four-membered rings, and their means are over the atoms. The mean bond length averages each kind of bond's median. The formation energy is from the elements' crystals and molecules, whose runs had their own cutoff and k-meshes, with no correction. The electrons' responses are plain r²SCAN's. The spectrum is of independent electrons on a finer mesh, with the empty bands raised by HSE06's shift. Tauc's line is fitted where α is 100,000 to 400,000 per cm. The index is at 1550 nm, from that spectrum alone. The index leaves out the defects' absorption, below the Tauc gap or under 0.25 eV in r²SCAN. A nearly gapless cell's index can be a fifth from the others'.", "check_against_measurements": {"summary": "Against measurements on chalcogenide films and glasses, this method's mean error, and its root-mean-square error in a change, were: density 3% low and 4% (32 cases, and 1 with no value); Young's modulus 14% low and 20% (32 cases); index 7% high and 11% (18 cases); dielectric constant κ 4% high and 24% (8 cases, and 2 with no value); Tauc gap 22% low and 29% (27 cases). Over amorphous materials of all sorts, they were 1% high and 2% for 50 bond lengths, and 1% high and 13% for 53 coordination numbers. Between like materials the Tauc gap did no better than predicting no change. There were too few cases to judge dielectric constant κ. No formation energy or thermal conductivity was compared.", "properties": {"density": {"bar": "met", "least_change_taken_as_resolved": "10%"}, "Young's modulus": {"bar": "missed, with an error in a change of 20%, against a bar of 13% and 44% for predicting no change", "least_change_taken_as_resolved": "22%"}, "refractive index": {"bar": "missed, with an error in a change of 11%, against a bar of 3.5% and 22% for predicting no change", "least_change_taken_as_resolved": "13%"}, "mean bond length": {"bar": "missed, with an error in a change of 2.7% among films, against a bar of 2% and 22% for predicting no change", "least_change_taken_as_resolved": "4%"}, "mean coordination number": {"bar": "missed, with an error in a change of 13% (15% among films), against a bar of 10% and 69% for predicting no change", "least_change_taken_as_resolved": "17%"}}, "failed": {"Tauc gap, between like materials": "an error in a change of 29%, against a bar of 9% and 24% for predicting no change"}}, "atoms_in_the_cell": {"Se": 40, "Si": 29, "Te": 31}, "density_g_per_cm3": 3.833, "youngs_modulus_gpa": 13.081, "mean_coordination": 2.6, "mean_bond_length_angstrom": 2.41, "formation_energy_ev_per_atom": -0.22, "static_dielectric_constant": 7.68, "refractive_index": 2.442, "tauc_gap_ev": 1.496, "bulk_modulus_gpa": 11.163, "shear_modulus_gpa": 5.013, "electronic_dielectric_constant": 5.858, "hse06_gap_between_levels_at_gamma_ev": 1.394, "failures": [], "structure_from_the_learned_potential": {"cubic_cell_side_angstrom": 15.046, "positions_angstrom": {"Se": [[11.344, 13.315, 4.389], [13.263, 7.275, 0.735], [12.1, 0.631, 10.74], [7.381, 11.446, 9.113], [6.365, 7.687, 4.409], [10.58, 1.739, 7.194], [5.135, 4.667, 6.221], [7.991, 6.289, 11.723], [14.268, 13.177, 6.616], [6.521, 3.405, 13.594], [8.925, 4.541, 5.89], [12.246, 6.598, 12.185], [14.775, 9.882, 7.688], [4.689, 9.737, 2.077], [6.427, 7.063, 14.753], [10.31, 12.404, 11.535], [2.336, 12.32, 8.528], [10.219, 3.754, 11.568], [0.861, 0.285, 10.463], [4.277, 5.902, 11.886], [13.955, 12.261, 10.344], [3.611, 9.21, 13.467], [10.627, 12.229, 7.895], [4.286, 12.731, 14.914], [6.579, 7.469, 8.31], [2.831, 3.462, 9.654], [12.601, 11.339, 1.432], [2.404, 12.213, 11.898], [8.519, 14.885, 9.814], [3.733, 5.024, 0.572], [6.848, 1.315, 6.211], [4.492, 0.028, 9.524], [7.948, 12.831, 5.575], [8.846, 9.332, 6.337], [11.524, 15.041, 1.344], [0.133, 4.002, 1.647], [0.801, 6.09, 13.731], [9.764, 0.562, 13.39], [9.336, 1.509, 3.619], [5.148, 10.461, 6.611]], "Si": [[8.641, 11.4, 7.191], [4.69, 4.753, 9.942], [3.982, 11.922, 1.996], [3.86, 1.895, 8.336], [2.771, 11.278, 13.978], [11.11, 12.947, 2.142], [8.517, 7.139, 13.793], [4.523, 3.032, 14.701], [11.049, 3.89, 6.522], [1.687, 11.867, 2.512], [13.92, 7.306, 13.587], [10.156, 14.665, 11.382], [2.369, 4.11, 2.152], [11.346, 4.795, 13.269], [6.635, 8.719, 6.418], [6.246, 5.592, 12.998], [2.368, 14.565, 8.883], [4.761, 6.099, 7.999], [0.217, 6.168, 0.89], [6.188, 11.573, 4.886], [14.626, 11.078, 5.743], [11.371, 0.435, 3.6], [11.316, 1.956, 12.425], [9.182, 12.716, 9.598], [0.462, 13.396, 11.628], [8.892, 2.262, 5.754], [5.798, 2.878, 7.495], [6.563, 9.772, 3.395], [0.082, 12.008, 8.396]], "Te": [[1.445, 0.404, 0.653], [12.673, 10.067, 4.476], [0.242, 7.547, 10.446], [8.82, 9.752, 2.276], [5.523, 1.815, 1.677], [5.466, 9.929, 11.858], [13.723, 7.522, 4.809], [12.066, 5.206, 8.407], [2.673, 8.682, 9.802], [9.891, 5.538, 0.133], [1.606, 7.609, 2.427], [2.51, 5.618, 4.149], [2.076, 0.951, 6.835], [9.53, 9.407, 13.3], [6.876, 3.487, 9.686], [8.742, 12.386, 1.457], [12.448, 12.078, 14.039], [11.762, 7.405, 6.849], [12.519, 4.088, 4.429], [14.371, 9.421, 12.295], [4.988, 13.43, 3.717], [12.959, 2.988, 13.993], [7.26, 10.958, 13.668], [14.286, 14.202, 13.72], [1.804, 10.588, 4.688], [2.657, 7.36, 7.388], [0.388, 13.92, 2.984], [3.009, 1.665, 2.734], [2.867, 1.796, 13.394], [0.886, 10.54, 0.448], [13.434, 1.521, 4.563]]}}, "structure_relaxed_by_dft": {"cubic_cell_side_angstrom": 15.088, "positions_angstrom": {"Se": [[11.384, 13.284, 4.354], [13.283, 7.301, 0.707], [12.079, 0.729, 10.962], [7.517, 11.396, 9.095], [6.331, 7.702, 4.385], [10.637, 1.715, 7.251], [5.167, 4.696, 6.258], [8.017, 6.379, 11.789], [14.335, 13.171, 6.594], [6.544, 3.538, 13.735], [9.005, 4.54, 5.956], [12.291, 6.452, 12.239], [14.879, 9.889, 7.673], [4.727, 9.801, 2.028], [6.403, 7.261, 14.755], [10.454, 12.404, 11.479], [2.358, 12.375, 8.546], [10.062, 3.754, 11.829], [0.889, 0.277, 10.523], [4.282, 5.967, 11.927], [14.009, 12.309, 10.334], [3.662, 9.258, 13.496], [10.733, 12.179, 7.818], [4.214, 12.817, 14.931], [6.629, 7.482, 8.297], [2.837, 3.513, 9.656], [12.671, 11.386, 1.35], [2.373, 12.145, 11.892], [8.619, 14.845, 9.756], [3.76, 5.112, 0.677], [6.887, 1.349, 6.271], [4.51, 0.044, 9.567], [8.008, 12.827, 5.564], [8.897, 9.287, 6.27], [11.443, 15.023, 1.31], [0.124, 4.031, 1.599], [0.827, 6.155, 13.761], [9.55, 0.437, 13.411], [9.34, 1.441, 3.696], [5.218, 10.499, 6.625]], "Si": [[8.726, 11.361, 7.143], [4.684, 4.813, 9.983], [3.997, 11.978, 1.97], [3.892, 1.915, 8.37], [2.759, 11.298, 13.999], [11.109, 12.912, 2.105], [8.51, 7.289, 13.845], [4.556, 3.127, 14.845], [11.132, 3.88, 6.587], [1.717, 11.891, 2.498], [13.943, 7.293, 13.594], [10.165, 14.662, 11.417], [2.328, 4.2, 2.199], [11.259, 4.824, 13.465], [6.672, 8.727, 6.399], [6.246, 5.704, 13.056], [2.388, 14.609, 8.938], [4.773, 6.151, 8.032], [0.203, 6.214, 0.872], [6.243, 11.582, 4.872], [14.722, 11.068, 5.716], [11.37, 0.367, 3.579], [11.128, 1.93, 12.654], [9.318, 12.688, 9.538], [0.481, 13.412, 11.645], [8.95, 2.262, 5.826], [5.824, 2.916, 7.538], [6.58, 9.782, 3.373], [0.101, 12.025, 8.392]], "Te": [[1.469, 0.426, 0.717], [12.829, 9.997, 4.41], [0.296, 7.561, 10.468], [8.797, 9.68, 2.179], [5.525, 1.915, 1.794], [5.453, 9.996, 11.809], [13.971, 7.518, 4.806], [12.164, 5.219, 8.435], [2.732, 8.765, 9.814], [9.836, 5.729, 0.239], [1.586, 7.658, 2.448], [2.302, 5.644, 4.251], [2.08, 0.966, 6.891], [9.555, 9.511, 13.272], [6.858, 3.516, 9.76], [8.76, 12.321, 1.375], [12.482, 12.155, 14.024], [11.878, 7.349, 6.76], [12.595, 4.062, 4.492], [14.299, 9.398, 12.236], [5.061, 13.449, 3.699], [12.685, 2.929, 14.344], [7.275, 11.078, 13.545], [14.373, 14.24, 13.739], [1.879, 10.623, 4.672], [2.705, 7.445, 7.401], [0.432, 13.957, 3.0], [2.959, 1.724, 2.774], [2.952, 1.857, 13.522], [0.887, 10.553, 0.454], [13.431, 1.461, 4.523]]}}, "run_times": ["melt and quench on a learned NEP in LAMMPS, and an anneal on PET-MAD-S 1.6, 6 runs (100 atoms): 883 to 1,021 s each on 4 vCPUs (AMD EPYC).", "r²SCAN+rVV10 relaxation in VASP, 6 runs (100 atoms): 470 to 5,149 s each on 16 vCPUs (AMD EPYC, Intel Xeon).", "r²SCAN response to a field in VASP, 4 runs (100 atoms): 2,317 to 3,866 s each on 16 vCPUs (AMD EPYC).", "r²SCAN+rVV10 force constants in VASP, 4 runs (100 atoms): 664 to 833 s each on 16 vCPUs (AMD EPYC, Intel Xeon).", "r²SCAN+rVV10 elastic constants in VASP, 6 runs (100 atoms): 1,077 to 2,257 s each on 16 vCPUs (AMD EPYC, Intel Xeon).", "HSE06 levels in VASP, 4 runs (100 atoms): 177 to 323 s each on 16 vCPUs (AMD EPYC).", "r²SCAN optical spectrum in VASP, 4 runs (100 atoms): 586 to 946 s each on 16 vCPUs (AMD EPYC)."]}